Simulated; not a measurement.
{"material": "amorphous Ge₃₁Si₉Te₄₃S₁₇", "nominal_atomic_percent": {"Ge": 31.0, "S": 17.0, "Si": 9.0, "Te": 43.0}, "how_its_cells_were_made": "A learned potential (a NEP) cooled 6 melts of about 100 atoms (starting temperature 1200 K) at 0.7 K/ps, under 0.3 GPa, and another, PET-MAD, annealed them. VASP, in r²SCAN+rVV10 without spin, then relaxed each glass's atoms and volume at 0 K. The melts were cooled under a load, which was chosen to bring six trial glasses near their measured densities. So fast a quench leaves more disorder than a real glass has, and the composition may really crystallise or unmix.", "cell": "Number 4 of 6. One cell's values scatter about the glass's.", "atoms_in_the_cell": {"Ge": 31, "S": 17, "Si": 9, "Te": 43}, "structure": {"method": "A learned potential's quench, last relaxed in r²SCAN+rVV10 by our DFT code.", "cubic_cell_side_angstrom": 14.563, "positions_angstrom": {"Ge": [[11.03, 14.3, 3.16], [6.82, 4.87, 10.88], [11.64, 8.26, 10.09], [11.42, 13.8, 7.19], [12.92, 2.52, 5.15], [1.68, 7.87, 1.88], [2.94, 1.85, 1.16], [13.27, 13.12, 0.67], [1.15, 5.44, 5.88], [11.5, 10.22, 8.36], [11.07, 13.01, 13.97], [0.34, 1.48, 7.24], [6.03, 10.5, 0.07], [1.99, 0.37, 13.86], [1.84, 4.02, 1.88], [5.73, 10.67, 5.66], [12.79, 8.79, 1.51], [5.39, 0.09, 13.71], [8.67, 13.38, 0.29], [13.5, 2.42, 0.04], [9.63, 5.16, 3.84], [7.93, 11.5, 6.65], [10.23, 10.32, 2.84], [14.01, 4.21, 8.74], [5.03, 9.31, 3.67], [12.51, 6.39, 2.42], [11.12, 2.33, 13.98], [6.4, 6.8, 9.35], [6.44, 1.11, 10.11], [8.19, 8.14, 8.27], [13.91, 0.23, 10.87]], "S": [[11.49, 11.19, 12.58], [7.05, 1.43, 3.82], [4.75, 9.42, 7.26], [7.64, 13.74, 6.49], [5.22, 5.95, 7.63], [3.61, 14.41, 12.37], [5.22, 8.41, 10.4], [1.89, 11.11, 8.02], [4.92, 3.8, 4.35], [1.96, 7.57, 8.41], [7.65, 8.02, 6.06], [4.76, 1.25, 6.58], [4.43, 12.53, 5.67], [4.71, 7.24, 4.51], [8.36, 4.31, 5.49], [0.53, 9.26, 10.74], [9.73, 8.29, 11.42]], "Si": [[9.92, 9.79, 12.92], [0.33, 12.59, 8.13], [5.04, 1.67, 4.49], [0.79, 9.37, 8.59], [5.56, 7.64, 6.41], [1.19, 7.25, 10.38], [4.7, 7.49, 12.22], [5.55, 13.85, 6.91], [7.03, 3.59, 3.97]], "Te": [[8.01, 10.62, 9.09], [5.27, 13.44, 9.37], [9.13, 3.64, 10.69], [13.85, 13.44, 5.96], [7.56, 0.28, 12.35], [1.91, 3.75, 8.3], [10.46, 1.14, 5.46], [0.93, 12.55, 13.96], [1.34, 3.26, 4.32], [10.74, 7.44, 4.31], [0.23, 8.65, 14.36], [14.36, 4.84, 0.46], [13.62, 5.84, 10.74], [0.6, 2.17, 12.48], [3.88, 9.38, 13.66], [10.38, 6.84, 8.24], [10.26, 8.53, 0.49], [4.87, 3.17, 10.51], [5.23, 2.46, 0.18], [11.21, 0.41, 12.15], [1.67, 14.55, 9.01], [10.65, 4.74, 13.42], [14.04, 0.76, 2.0], [3.31, 0.3, 3.24], [8.8, 12.68, 2.94], [6.98, 8.96, 1.97], [0.06, 7.28, 3.86], [6.58, 6.11, 13.18], [13.47, 9.06, 6.99], [3.47, 6.02, 1.4], [12.69, 1.92, 9.05], [12.91, 11.32, 2.6], [11.71, 3.74, 3.0], [2.74, 10.13, 2.8], [13.04, 12.05, 9.71], [10.46, 11.37, 5.92], [7.83, 4.86, 1.98], [7.71, 10.98, 12.73], [5.25, 12.84, 1.08], [12.96, 5.05, 6.48], [8.35, 1.92, 8.59], [9.59, 1.25, 1.3], [2.63, 6.02, 12.02]]}}, "density": {"method": "The volume that VASP's r²SCAN+rVV10 gave after the learned potential's quench.", "known_error": "It was about 4% under the measured density in 32 chalcogenide glasses and films.", "g_per_cm3": 4.59}, "thermal_conductivity": {"method": "Calculated by the harmonic theory of Allen and Feldman, in r²SCAN+rVV10 without spin, by our plane-wave PAW DFT code. That relaxed the cell's atoms again at its volume, to 0.003 eV/Å, and found its force constants by perturbation theory, at 300 eV and Γ. They were interpolated to 4×4×4 wavevectors, with the long-ranged forces of the Born charges. A mode's diffusivity sums its couplings to the others by the heat flux, and we gave that sum's delta function a Gaussian's standard deviation of 0.41 meV, which is four spacings of the lower half of the modes. The modes have Bose–Einstein statistics, and the structure is frozen at every temperature. Anharmonicity, the long free paths of sound waves, any electrons' heat and a film's interfaces are left out.", "known_error": "It usually reads low, and it failed its check on changes. For about 35 chalcogenide glasses and films at room temperature, it gave a median of about 0.75 of the measured value, and 0.6 to 1.15 for eight in ten. Most bulk selenides read about 0.7, as did Ge₂Sb₂Te₅, the best-measured film, while one laboratory's films and two Te-rich glasses mostly read high. It followed the changes among bulk Ge–Ga–Se glasses, but among like tellurides it did worse than assuming none. Other temperatures are unchecked, and many such glasses soften or crystallise below 600 K.", "at_300_k_w_per_m_k": 0.14, "along_x_y_and_z_at_300_k_w_per_m_k": [0.135, 0.149, 0.137], "by_temperature_w_per_m_k": {"100 K": 0.128, "150 K": 0.135, "200 K": 0.138, "250 K": 0.139, "300 K": 0.14, "400 K": 0.141, "500 K": 0.141, "600 K": 0.142}}, "dielectric_response": {"method": "Perturbation theory in r²SCAN+rVV10 by our DFT code, on one shifted k-point, with the ions' part from the harmonic modes at Γ. One soft mode can dominate that part in a cell.", "known_error": "These weren't checked against measurements, and defect levels in a quenched cell's gap can inflate them. In 99 chalcogenide cells the electronic constant was a median 6% above that of a method in VASP, and the static one 9%. In this cell, the program warned that the k-points may be too few for this response.", "electronic_dielectric_constant": 11.2, "static_dielectric_constant": 17.3, "mean_born_charges_e": {"Ge": 2.08, "S": -1.79, "Si": 2.67, "Te": -1.35}}, "run_times": ["r²SCAN+rVV10 relaxation, perturbation theory with a field and Allen–Feldman sums in our DFT code (100 atoms): 834 s on 16 vCPUs (AMD EPYC)."]}